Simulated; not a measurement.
{"formula": "PuIBrCl", "space_group": "Imm2", "property": "orbital make-up of the electronic states", "method": {"name": "r²SCAN+rVV10, with Löwdin's projections of the states", "program": "our DFT code", "known_error": "In our tests on 61 crystals, our DFT code and VASP agreed within 0.05 eV on a centre and 1 point on a share nine times in ten, but another choice of orbitals often changes a share by 10 to 60% of itself, and typically moves a centre by 0.1 eV, or by 0.3 for an early metal's d and 0.7 for a metal's p."}, "notes": ["Our DFT code projects the states on free atoms' orbitals, made orthogonal by Löwdin's method, and our own script averages over energy, so counts and shares are approximate.", "A shell's centre is the mean energy of the middle 80% of its filled states, over all its element's atoms, and its marks are the means around their 10% and 90% points. Its count includes its share of the bonds, so a formally empty shell has one too.", "Energies are from the valence-band top, and states are counted down to −12 eV, or −17 for Pu 6d, I 5p, Br 4p and Cl 3p. A shell may have gaps between its marks, so its centre is a mean and needn't be a level. Weight in a distant band can pull a mark far out, and the centre too.", "In reality the 5f states of Pu are much changed by spin–orbit coupling and by correlation, which are left out, so their figures are only a rough guide.", "The shares of the highest filled and the lowest empty state are means over any states that are degenerate with them. Those within 0.3 eV can differ, since a flatter band nearby can outweigh that state.", "The rest of the states lies in shells that aren't named, such as most elements' outer s, or in no orbital, as between the atoms. Most metals' empty p shells aren't projected on, so their neighbours' counts and shares take in part of that weight.", "The d shell of Pu is wide enough to take in part of the neighbours' states, so its weight in the filled states can be too high.", "These states are calculated without spin–orbit coupling, which would split Br 4p and I 5p.", "The remaining notes are on the crystal's structure and ground state.", "A partly filled 5f shell has several states in r²SCAN, and a calculation can end in one that is up to 0.1 eV per atom above the lowest, with another gap and another ranking of the magnetic orders.", "r²SCAN puts the filled 5f levels of plutonium too high and the empty ones too low, so the real gap may be much wider than r²SCAN's, as it was by 1.5 to 2 eV in our tests of three dioxides.", "r²SCAN+rVV10 can choose the wrong magnetic order, or give one to a crystal that really has none."], "caution": "The crystal's structure or ground state is in some doubt; see the notes after the results.", "values": {"filled_shells": {"Pu 6d": {"electrons_per_atom": 1.8, "centre_eV": null, "lower_mark_eV": null, "upper_mark_eV": -2.0}, "Pu 5f": {"electrons_per_atom": 5.3, "centre_eV": -0.66, "lower_mark_eV": -2.1, "upper_mark_eV": -0.1}, "I 5p": {"electrons_per_atom": 5.1, "centre_eV": -2.01, "lower_mark_eV": -3.4, "upper_mark_eV": -1.3}, "Br 4p": {"electrons_per_atom": 5.2, "centre_eV": -2.97, "lower_mark_eV": -3.8, "upper_mark_eV": -1.8}, "Cl 3p": {"electrons_per_atom": 5.3, "centre_eV": -3.44, "lower_mark_eV": -4.6, "upper_mark_eV": -2.4}}, "shares_within_0.3_eV_of_the_valence_band_top_percent": {"Pu 5f": 95, "I 5p": 2, "Cl 3p": 1, "Br 4p": 1, "the rest": 1}, "shares_within_0.3_eV_of_the_conduction_band_bottom_percent": {"Pu 5f": 91, "I 5p": 3, "Br 4p": 2, "Pu 6d": 2, "Cl 3p": 2, "the rest": 1}, "shares_of_the_highest_filled_state_percent": {"Pu 5f": 89, "Cl 3p": 6, "I 5p": 4, "Br 4p": 1, "the rest": 1}, "shares_of_the_lowest_empty_state_percent": {"Pu 5f": 96, "I 5p": 1, "Br 4p": 1, "Pu 6d": 1, "the rest": 1}, "other_spins_edge_below_the_valence_band_top_eV": 1.32, "other_spins_edge_above_the_conduction_band_bottom_eV": 1.67, "top_and_bottom_have_opposite_spins": false}, "structure": {"cell": {"a": 4.376, "b": 5.452, "c": 12.308}, "sites": [["Pu", "2a", 0, 0, 0], ["I", "2b", 0, 0.5, 0.3218], ["Br", "2b", 0, 0.5, 0.6512], ["Cl", "2b", 0, 0.5, -0.0052]], "relaxed_in": "r²SCAN+rVV10", "starting_structure": "a calculated one from the Alexandria database"}, "ground_state": {"method": "r²SCAN+rVV10", "program": "our DFT code", "energy_above_hull_meV_per_atom": 64, "magnetic_order": "ferromagnetic", "kind_of_order_is_decided_in_this_method": false}, "notes_on_the_results": {"notes": ["Part of Pu 6d lies far down, among the s bands, which pull its lower mark down to −14.8 eV, and can pull its centre too, which comes out at −5.11 eV, so neither is given as a value.", "The remaining notes are on the crystal's structure and ground state.", "The ground state's moments on plutonium are the spins alone, without the orbital moments that spin–orbit coupling brings. The real moments on plutonium, and their order, may be quite different, or they may vanish.", "The magnetic order is undecided, since the lowest states are too close to rank with confidence."]}, "run_times": {"this_property": ["Our DFT code, r²SCAN+rVV10 single point with density of states (4 atoms, 7×7×7 k-mesh, 14×14×14 k-mesh for the density of states, spin-polarised): 74 s on 16 vCPUs (Intel Xeon)."]}}